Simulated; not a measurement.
{"formula": "SrSnV2O8", "space_group": "C2/c", "property": "refractive index and optical absorption", "method": {"name": "r²SCAN by independent particles, moved to HSE06's gap, without excitons, local fields, phonons or spin–orbit coupling", "program": "dft", "known_error": "In our tests on 54 crystals with direct gaps over 1.2 eV, it missed the refractive index measured below the gap by 3% on average, while Abbe numbers were about a quarter too high, and absorption near the edge was often only half the measured."}, "notes": ["The onsets share the error of HSE06's gap. In our tests on 35 oxides of early transition metals to which it gave over 4 eV, HSE06's gap was always wider than the measured one, mostly an edge of absorption, by 1.0 eV on average.", "Coordinates of k are in the reciprocal axes of the conventional cell.", "The remaining notes are on the crystal's structure and ground state.", "In our tests on thirteen oxides of pentavalent V, the gap in r²SCAN was from 13% narrower than the measured one to 30% wider, and more often wider."], "structure": {"cell": {"a": 16.718, "b": 5.669, "c": 8.583, "beta": 118.91}, "sites": [["Sr", "4e", 0, 0.6724, 0.25], ["Sn", "4c", 0.25, 0.25, 0], ["V", "8f", 0.1404, 0.2327, 0.2611], ["O", "8f", 0.0396, 0.2804, 0.087], ["O", "8f", 0.1375, 0.0408, 0.8557], ["O", "8f", 0.1589, 0.4722, 0.4033], ["O", "8f", 0.2254, 0.2254, 0.2083]], "relaxed_in": "r²SCAN", "starting_structure": "a guess, made by putting other elements into another crystal's structure, and relaxing or resizing it with learned potentials"}, "values": {"refractive_index_at_long_wavelengths": 1.91, "electronic_permittivity": 3.65, "refractive_index_at_589_nm": 1.96, "refractive_index_at_589_nm_by_polarisation": {"along c": 1.92, "along b": 1.94, "perpendicular to the bc plane": 2.01}, "birefringence_at_long_wavelengths": 0.091, "birefringence_at_589_nm": 0.096, "abbe_number": 29, "onset_of_direct_absorption_at_1_per_μm_eV": 5.1, "onset_above_band_gap_eV": 0.25, "onset_of_direct_absorption_at_10_per_μm_eV": 5.24, "direct_absorption_at_589_nm_per_μm": 0, "efficiency_of_an_ideal_solar_cell_0.5_μm_thick_by_direct_absorption_percent": 0.0}, "ground_state": {"method": "r²SCAN", "program": "dft", "energy_above_hull_meV_per_atom": 0, "magnetic_order": "none"}, "notes_on_the_results": {"notes": ["Every transition is moved up by 1.20 eV, which makes the least direct gap 5.09 eV, as in HSE06. The band gap in HSE06 is 4.86 eV, and without phonons nothing is absorbed between the two.", "The transition across r²SCAN's least direct gap, at a point near k = (1, 0.13, 0), is weak: its Kane energy 2|p|²/m is 0.03 eV, as a mean over polarisations. The first transition at that point whose mean Kane energy is 1 eV or more lies 0.82 eV higher.", "Some polarisation reaches 1 per μm at 5.09 eV, and at 5.20 eV all of them do, a spread of 0.11 eV. The first polarisation lies nearly perpendicular to the ab plane and the last at 4° from a, 85° apart.", "Up to 12 eV, the mean ε₂, smoothed, has peaks of 4.5 at 5.9 eV, 5.3 at 7.6 eV, 5.2 at 9.2 eV and 2.2 at 11.1 eV."]}, "run_times": {"this_property": ["HSE06 single point with band energies (24 atoms, 16 k-points, bands at 5 k-points): 31 s on 16 vCPUs (AMD EPYC).", "r²SCAN single point with independent-particle optics, 2 runs (24 atoms, 48 k-points): 39 s (1 k-point for the optics, 73 empty bands) and 13 min (105 empty bands) on 4 vCPUs (AMD EPYC).", "Together these used 62 vCPU-minutes."]}}